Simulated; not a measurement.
{"formula": "KY(BH4)4", "space_group": "Cmcm", "property": "electronic permittivity and Born charges", "method": {"name": "HSE06 perturbation theory, with the ions held, on the structure from r²SCAN", "program": "dft", "known_error": "In our tests of HSE06 on 19 crystals without moments, the electronic permittivity was typically 2% from the measured one, and at worst 35% too low."}, "notes": ["The indices and the reflectance, at normal incidence, hold well below the gap and above the vibrations, and the polarisability is by Clausius and Mossotti's relation. A single permittivity is a mean over directions, and the single index and the reflectance follow from the mean electronic permittivity. The principal indices are listed lowest first, and the birefringence is their spread.", "Tensors have x along a and y in the plane of a and b, and a Born tensor is that of the atom at its site's listed position, with a row for each direction of the field. An element's sites are numbered in the structure's order.", "The remaining notes are on the crystal's structure and ground state.", "The gap in r²SCAN is typically 20 to 30% too narrow, by our tests."], "caution": "Some of these results are doubtful; see the notes after them.", "structure": {"cell": {"a": 8.332, "b": 12.536, "c": 9.647}, "sites": [["K", "4a", 0, 0, 0], ["Y", "4c", 0, 0.3638, 0.25], ["B", "8f", 0, 0.2552, 0.0373], ["B", "8g", 0.2403, 0.4817, 0.25], ["H", "8f", 0, 0.2055, 0.5686], ["H", "8f", 0, 0.3516, 0.013], ["H", "8g", 0.1456, 0.04, 0.25], ["H", "8g", 0.2206, 0.8868, 0.25], ["H", "16h", 0.1192, 0.2367, 0.11], ["H", "16h", 0.1561, 0.4971, 0.1473]], "relaxed_in": "r²SCAN", "starting_structure": "a calculated one from the Materials Project"}, "values": {"electronic_permittivity": 2.27, "refractive_index": 1.51, "principal_refractive_indices": [1.507, 1.507, 1.508], "birefringence": 0.001, "reflectance_below_the_gap": 0.041, "electronic_polarisability_Å3_per_formula_unit": 17.9, "electronic_permittivity_tensor": [[2.27, 0, 0], [0, 2.27, 0], [0, 0, 2.27]], "born_charges_e": [{"site": "K", "mean": 1.21, "tensor": [[1.22, 0, 0], [0, 1.22, -0.14], [0, 0.12, 1.19]]}, {"site": "Y", "mean": 2.71, "tensor": [[2.69, 0, 0], [0, 2.7, 0], [0, 0, 2.75]]}, {"site": "B1", "mean": 0.1, "tensor": [[0.12, 0, 0], [0, 0.06, 0.04], [0, -0.01, 0.11]]}, {"site": "B2", "mean": 0.06, "tensor": [[0.05, 0.03, 0], [-0.03, 0.1, 0], [0, 0, 0.03]]}, {"site": "H1", "mean": -0.2, "tensor": [[-0.06, 0, 0], [0, -0.24, 0.21], [0, 0.18, -0.3]]}, {"site": "H2", "mean": -0.28, "tensor": [[-0.1, 0, 0], [0, -0.49, -0.05], [0, -0.16, -0.27]]}, {"site": "H3", "mean": -0.22, "tensor": [[-0.38, 0.22, 0], [0.19, -0.18, 0], [0, 0, -0.1]]}, {"site": "H4", "mean": -0.28, "tensor": [[-0.3, 0.15, 0], [0.04, -0.44, 0], [0, 0, -0.11]]}, {"site": "H5", "mean": -0.28, "tensor": [[-0.25, 0.05, -0.1], [0.01, -0.21, -0.13], [-0.18, -0.09, -0.39]]}, {"site": "H6", "mean": -0.28, "tensor": [[-0.39, -0.1, -0.16], [-0.13, -0.17, -0.01], [-0.09, 0.04, -0.28]]}]}, "ground_state": {"method": "r²SCAN", "program": "dft", "energy_above_hull_meV_per_atom": 6, "magnetic_order": "none"}, "notes_on_the_results": {"notes": ["The structure's stability wasn't tested in HSE06. In r²SCAN a vibration at Γ is imaginary, at 101i cm⁻¹."]}, "run_times": {"this_property": ["HSE06 single point (44 atoms, 8 k-points): 15 s on 16 vCPUs (AMD EPYC).", "HSE06 DFPT permittivity and Born charges with their ground state (44 atoms, 8 k-points, further k-points of its own for the field's response): 43 s on 32 vCPUs (AMD EPYC).", "Together these used 27 vCPU-minutes."]}}